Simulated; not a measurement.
{"formula": "C14H8ClCrHgNO3", "space_group": "P2_1", "property": "Bader charges", "method": {"name": "r²SCAN+rVV10, with Bader's analysis of the density", "program": "our DFT code", "known_error": "In our tests on over 100 crystals, our DFT code's and VASP's mean charges of an element differed by 0.01 e in the median, and by about 0.3 e at most, in perchlorates, where our DFT code's match a calculation with all the electrons."}, "notes": ["Sites are numbered by element in the order of the structure's list, and are given only where an element's atoms differ by 0.05 e or more.", "A Bader charge is not an oxidation state: in a salt it's usually smaller, and in an alloy it also counts how the atoms share the space.", "Our own script averages the atoms' charges, and gives any maximum of the density on a bond between two like atoms of a non-metal or metalloid to those atoms.", "The values leave out spin–orbit coupling.", "The remaining notes are on the crystal's structure and ground state.", "In a crystal of molecules, the gap in r²SCAN+rVV10 was typically 35 to 45% narrower than by G₀W₀ in our tests."], "values": {"mean_charges_e": {"N": -1.31, "H": 0.09, "Cr": 1.19, "Hg": 0.72, "C": 0.21, "O": -1.24, "Cl": -0.52}, "charges_of_unlike_sites_e": {"H1": 0.07, "H2": 0.09, "H3": 0.07, "H4": 0.12, "H5": 0.08, "H6": 0.12, "H7": 0.1, "H8": 0.11, "C1": -0.02, "C2": 0.58, "C3": -0.02, "C4": 0.85, "C5": 0.57, "C6": -0.01, "C7": -0.09, "C8": -0.12, "C9": -0.22, "C10": -0.11, "C11": 0.82, "C12": 0.86, "C13": -0.13, "C14": -0.09}, "mean_basin_volumes_Å3": {"N": 14.3, "H": 6.3, "Cr": 8.9, "Hg": 27.0, "C": 10.3, "O": 19.5, "Cl": 32.3}}, "structure": {"cell": {"a": 7.392, "b": 7.179, "c": 12.939, "beta": 98.91}, "sites": [["N", "2a", 0.0373, -0.0061, 0.2668], ["H", "2a", 0.0941, 0.3375, 0.0184], ["H", "2a", 0.2068, 0.3856, 0.7038], ["H", "2a", 0.2019, 0.9881, 0.0386], ["H", "2a", 0.2174, 0.892, 0.6608], ["H", "2a", 0.307, 0.2828, 0.8886], ["H", "2a", 0.2842, 0.7799, 0.8454], ["H", "2a", 0.4337, 0.1094, 0.0927], ["H", "2a", 0.4428, 0.8321, 0.5406], ["Cr", "2a", 0.3885, 0.4265, 0.2388], ["Hg", "2a", 0.1658, 0.1491, 0.4406], ["C", "2a", 0.0575, 0.3805, 0.9376], ["C", "2a", 0.1211, 0.4077, 0.7638], ["C", "2a", 0.1094, 0.9668, 0.0946], ["C", "2a", 0.1417, 0.4623, 0.2154], ["C", "2a", 0.1529, 0.0243, 0.1987], ["C", "2a", 0.1759, 0.35, 0.8661], ["C", "2a", 0.327, 0.1218, 0.2398], ["C", "2a", 0.341, 0.8138, 0.6879], ["C", "2a", 0.3644, 0.1861, 0.346], ["C", "2a", 0.3785, 0.7515, 0.7914], ["C", "2a", 0.3993, 0.5592, 0.121], ["C", "2a", 0.4324, 0.6409, 0.3137], ["C", "2a", 0.4581, 0.1539, 0.1733], ["C", "2a", 0.4706, 0.7798, 0.6199], ["O", "2a", 0.0163, 0.9734, 0.8043], ["O", "2a", 0.4039, 0.648, 0.046], ["O", "2a", 0.4697, 0.7745, 0.3628], ["Cl", "2a", 0.0583, 0.6073, 0.4531]], "relaxed_in": "r²SCAN+rVV10", "starting_structure": "a measured one from the Crystallography Open Database"}, "ground_state": {"method": "r²SCAN+rVV10", "program": "our DFT code", "energy_above_hull_meV_per_atom": 365, "magnetic_order": "none"}, "notes_on_the_results": {"notes": ["The remaining notes are on the crystal's structure and ground state.", "Its volume ends 6% smaller than in the measured structure from which it began. The calculation leaves out thermal and zero-point expansion."]}, "run_times": {"this_property": ["Our DFT code, r²SCAN+rVV10 single point with Bader charges (58 atoms, 60 k-points): 75 s on 16 vCPUs (Intel Xeon)."]}}